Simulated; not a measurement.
{"formula": "CsLiYBr5", "space_group": "C2/c", "property": "electric field gradients and quadrupole couplings", "method": {"name": "r²SCAN+rVV10", "program": "dft", "known_error": "In our tests on 74 crystals, 83 quadrupole couplings of various elements lay typically 10% from the measured ones, and within 25% four times in five, though small ones can be far off."}, "notes": ["The gradients are for atoms at rest. Vzz is the tensor's principal value of largest size. A coupling is the size of eQVzz/h, for the isotope's tabulated quadrupole moment Q (Stone, IAEA, INDC(NDS)-0833, 2021). A site's number counts its element's sites in the structure's order.", "The remaining notes are on the crystal's structure and ground state.", "The gap of a halide in r²SCAN+rVV10 is typically 25 to 35% too narrow, by our tests."], "caution": "Some of these results are doubtful; see the notes after them.", "structure": {"cell": {"a": 9.21, "b": 12.642, "c": 10.384, "beta": 109.91}, "sites": [["Cs", "4e", 0, 0.3538, 0.25], ["Li", "4e", 0, 0.6889, 0.25], ["Y", "4a", 0, 0, 0], ["Br", "4e", 0, 0.0766, 0.25], ["Br", "8f", 0.105, 0.2007, 0.6005], ["Br", "8f", 0.198, 0.4245, 0.9412]], "relaxed_in": "r²SCAN+rVV10", "starting_structure": "a calculated one from the Alexandria database"}, "values": {"sites": {"Cs": {"Vzz_1e21_V_per_m2": 7.0, "asymmetry": 0.48, "isotope": "133Cs", "quadrupole_coupling_size_MHz": 0.581, "highest_NQR_line_MHz": 0.121}, "Li": {"Vzz_1e21_V_per_m2": -0.034, "asymmetry": 0.66, "isotope": "7Li", "quadrupole_coupling_size_MHz": 0.033, "highest_NQR_line_MHz": 0.018}, "Y": {"Vzz_1e21_V_per_m2": 2.01, "asymmetry": 0.94}, "Br1": {"Vzz_1e21_V_per_m2": 13.0, "asymmetry": 0.4, "Vzz_axis": "along c", "isotope": "79Br", "quadrupole_coupling_size_MHz": 96.7, "highest_NQR_line_MHz": 49.6}, "Br2": {"Vzz_1e21_V_per_m2": 10.4, "asymmetry": 0.31, "Vzz_axis": "at 41° to its shortest bond (to Li)", "isotope": "79Br", "quadrupole_coupling_size_MHz": 77.8, "highest_NQR_line_MHz": 39.5}, "Br3": {"Vzz_1e21_V_per_m2": 11.2, "asymmetry": 0.4, "Vzz_axis": "at 29° to its shortest bond (to Li)", "isotope": "79Br", "quadrupole_coupling_size_MHz": 83.3, "highest_NQR_line_MHz": 42.8}}}, "ground_state": {"method": "r²SCAN+rVV10", "program": "dft", "energy_above_hull_meV_per_atom": 52, "magnetic_order": "none"}, "notes_on_the_results": {"notes": ["By Löwdin's projections, Br1's p orbital along the axis of Vzz holds 1.72 electrons, and the two across it 1.84 each on average; Br2's p orbital along the axis of Vzz holds 1.79 electrons, and the two across it 1.86 each on average; Br3's p orbital along the axis of Vzz holds 1.78 electrons, and the two across it 1.87 each on average. These counts move charge from anions to cations, so they compare only between sites with like neighbours, and to about 0.03 electron. In our tests an imbalance of under 0.2 electron followed the gradient poorly.", "Where the asymmetry is near 1, Vzz's sign and axis say little."]}, "run_times": {"this_property": ["r²SCAN+rVV10 single point with electric field gradients (16 atoms, 84 k-points): 11 s on 16 vCPUs (Intel Xeon).", "r²SCAN+rVV10 single point (16 atoms, 84 k-points): 13 s on 16 vCPUs (AMD EPYC).", "Together these used 6.4 vCPU-minutes."]}}